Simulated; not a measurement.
{"formula": "MgZnNiF6", "space_group": "P-31c", "property": "magnetic ordering temperature, exchange couplings and magnons", "method": {"name": "r²SCAN+U (U = 2.4 eV on Ni) fit to collinear orders' energies, with a classical Monte Carlo", "program": "The DFT code and UppASD 6.0.2", "known_error": "On oxides and fluorides with a U it was mostly too low, and came within a quarter of the measured ordering temperature for 7 of 9 in our first test but only 1 of 11 in a second, where it gave 0.1 to 2 times the measured one, and it was far too high for a ferromagnetic iodide."}, "notes": ["These values belong to the calculated collinear order, which may well not be the real one, and another order would have others.", "The couplings are from the energies of collinear orders, with the relaxed crystal held. 11 runs were made, in cells of up to 36 atoms. The k-meshes have 24 to 48 points.", "The model leaves out anisotropy, which can hold a collinear order against a small gain.", "The Curie–Weiss temperature is much rougher than an ordering temperature, and can have the wrong sign where couplings compete.", "A coupling's neighbours are the number of such pairs that an atom of its first site has, on average.", "With the same couplings, quantum spins S would have mean-field and Curie–Weiss temperatures (S + 1)/S times as large as these classical ones.", "With a U the couplings and magnons may still be too strong. Classical spins order too low, which can hide that in the temperature.", "The remaining notes are on the crystal's structure and ground state.", "In our tests on five chlorides and bromides, the gap in r²SCAN with a U was up to 1.5 eV too narrow. We have tested no fluoride, whose gap may be several eV too narrow.", "r²SCAN+U can choose the wrong magnetic order, or give one to a crystal that really has none."], "caution": "Some of these results are doubtful; see the notes after them.", "structure": {"cell": {"a": 5.09, "c": 8.765}, "sites": [["Mg", "2c", "1/3", "2/3", 0.25], ["Zn", "2d", "2/3", "1/3", 0.25], ["Ni", "2b", 0, 0, 0], ["F", "12i", 0.0068, 0.3361, 0.1286]], "relaxed_in": "r²SCAN+U (U = 2.4 eV on Ni)", "starting_structure": "a calculated one from the Alexandria database"}, "values": {"neel_temperature_K": null, "mean_field_temperature_K": null, "curie_weiss_temperature_K": -3.4, "model_keeps_the_order": false, "magnon_bandwidth_meV": null, "mean_spins_with_what_they_induce_μB": {"Ni": 2.0}, "chief_couplings": [{"pair": "Ni–Ni", "distance_Å": 4.38, "neighbours": 2, "spins": "opposed", "J_meV": 0.0}, {"pair": "Ni–Ni", "distance_Å": 5.09, "neighbours": 6, "spins": "parallel", "J_meV": 0.0}, {"pair": "Ni–Ni", "distance_Å": 6.72, "neighbours": 6, "spins": "opposed", "J_meV": -0.14}]}, "ground_state": {"method": "r²SCAN+U", "program": "dft", "energy_above_hull_meV_per_atom": 41, "magnetic_order": "antiferromagnetic"}, "notes_on_the_results": {"notes": ["They are fitted to E = −Σ J e·e over pairs of unit vectors, so a positive J favours parallel spins. There are 4 couplings, out to 8.8 Å, which take in those of longer bonds. Of the couplings, 1 is too small to tell from none, and taken as none. The fit has no separate term for one bond within that reach. The fit misses the energies by 0.00 meV per spin, where those energies span 0.87 meV per spin.", "All of one atom's couplings add up to: Ni +0.85 meV. In such a sum each counts as positive where it favours this order. In the model, parallel spins lie 0.87 meV per spin above this order, with the structure held.", "Cooled in UppASD, the model ends in a spiral or canted state, 0.01 meV per spin below this order. That gain is 3.0% of the cooled state's energy. In that state the Ni–Ni pairs at 4.38 Å that are opposed in this order have a mean cosine of +0.50, and the Ni–Ni pairs at 5.09 Å that are parallel in this order have a mean cosine of −0.50.", "In a classical Monte Carlo (UppASD) the cooled state orders at 2.5 K, against 3.4 K in mean field. Since that state isn't the collinear order that was calculated, neither of its temperatures is given as a value."]}, "run_times": {"this_property": ["r²SCAN+U single point, 2 runs (18 atoms, 48 k-points, spin-polarised): 17 s each on 4 vCPUs (AMD EPYC).", "r²SCAN+U single point, 9 runs (36 atoms, spin-polarised): from 13 s (24 k-points) to 21 s (48 k-points) on 16 vCPUs (AMD EPYC), summing to 2.4 min.", "UppASD, classical Heisenberg Monte Carlo temperature scan with the model's ground state (2 spins and 14 couplings per cell, supercells of some thousands of spins): 28 s on 16 vCPUs (AMD EPYC).", "Together these used 48 vCPU-minutes."]}}